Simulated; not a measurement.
{"title": "A matched pair for the selective deposition of HfO₂: Hf(MeCp)₂Me(OMe), with butanal as the inhibitor, on Ru(0001) and on HfO₂", "precursor": "Hf(MeCp)₂Me(OMe) [methoxo(methyl)bis(methylcyclopentadienyl)hafnium]", "inhibitor": "butanal", "co-reactant": "H₂O [water]", "series": ["Selective deposition: each precursor, after butanal, on two surfaces. The first is bare Ru(0001), and the second is amorphous HfO₂ with 6.7 OH per nm²", "Selective deposition: Hf(MeCp)₂Me(OMe) [methoxo(methyl)bis(methylcyclopentadienyl)hafnium], after each inhibitor, on two surfaces. The first is bare Ru(0001), and the second is amorphous HfO₂ with 6.7 OH per nm²"], "method": "Plane-wave PAW DFT, on periodic slabs. Learned potentials quenched any glass and proposed the poses and paths, and r²SCAN+rVV10 refined the lowest, so it gives the structures, bond lengths and charges. The other functionals' energies are single points on those structures, with hybrids only where the slab has a gap. A lower pose or path may exist, and only a few sorts of first reaction were searched. On a layer those were up to three sorts at what is left of the surface, and one attack on the inhibitor.", "known_errors": "Such calculations failed our test of whether they predict a measured selectivity. A kinetic rule, which we fixed beforehand, turned their energies into a call of growth on one surface, on the other, or with no selectivity. It was right for 22 of 50 published cases (44%), where always saying “no selectivity” is right for 25. Of the 25 selective cases it got 6 and had 3 backwards, and it called 9 of the other 25 selective. Where all the functionals agreed it was right for 19 of 38. On 24 further cases it got 11, as does that same guess. This tests the slabs, the energies and that rule together, and says nothing of any one energy's accuracy. The simpler comparisons of rates that are given here weren't tested themselves, and neither they nor the methods' agreement should be read as a forecast of whether or where a film grows. Each surface is one small, ideal patch, which is taken to stay as it is. A rate is that of the most reactive site that was found, however scarce, so a face with few such sites can seem as reactive as one with many. Steps, grain boundaries, dirt, later reactions, the precursor's decomposition in the gas and the growth of nuclei are left out, so a ratio of first steps' rates isn't a film's selectivity. This method's transition states missed our check against measurements: r²SCAN+rVV10 put 18 of 19, mostly of small molecules on silicon and metals, lower against the gas than experiments do, and was off by 0.38 eV on average (76% of their mean size, or 3.7 decades in a rate at 250 °C), and rev-vdW-DF2 by 0.30 eV (59%). A second check judged r²SCAN+rVV10's mean errors by pass marks that we fixed beforehand. Its measurements are mostly of small molecules, and its desorptions mostly of weakly bound ones, near 200 K. The 55 free-energy barriers to desorption from metals were 22% off, mostly too high, which passes, but is no better than guessing one value for all (rev-vdW-DF2 was 30% off, mostly too low, and misses). Without Au and Ag r²SCAN+rVV10's error is 32%, which would miss. The 31 on bare oxides and graphite were 18% off, which passes (rev-vdW-DF2 was 29% off, and misses). The 20 prefactors of desorption were 1.5 decades off, mostly too high, which only just passes, but is no better than guessing one value for all. The 16 free-energy barriers to a first reaction on metals were 26% off, mostly too low, which misses (rev-vdW-DF2 was 26% off, mostly too low, and misses). The 14 free-energy barriers to a layer's decomposition on metals were 51% off, mostly too high, which misses, and is no better than guessing one value for all (rev-vdW-DF2 was 50% off, and misses). The worst was four times too high, in a perfect layer that left its fragments no free site, and 3 more layers gave no value. The 10 chances that a precursor reacts at a collision were 4.2 decades off, too high in 8, which misses, and is no better than guessing one value for all (rev-vdW-DF2 was 4.0 decades off, too high in 8, and misses). About half of those references are our estimates from the dose that saturates a face, whereas the calculation is for its best site. The 12 chances that H₂ or CH₄ reacts at a collision with a metal were 1.6 decades off, too high in 12, which passes (rev-vdW-DF2 was 1.0 decades off, too high in 10, and passes). The 43 full layers' densities were 27% off, which misses. On metals the outcome was right for 42 of 43 molecules that react on heating, and 18 of 27 that leave whole, which misses. Another 5 of its slowest cases hadn't ended. No rate was checked for a precursor of Mo, Ru or Hf, on a native oxide, or for any precursor on a layer.", "definitions": "Energies are electronic ones, in eV, with no zero-point term. A binding energy, a top and a reaction energy count from the surface and the molecule apart, and are negative where they lie lower. A reaction's top is its highest saddle, or what stands in for one, and its products may lie higher still. Its barrier is that top above the whole molecule's bound state, as it's given. No barrier was searched between that state and the gas or a path's start, so the desorption barrier is taken as the binding's size. A reaction's values are those of the site where its path was followed, and its product may lie lower at another. A table of the fastest reaction's rates takes each method's own fastest at each temperature. But on a layer each reaction's way in from the gas was followed too, and gives the top where it's the harder step. A layer's loss counts from the intact layer, with any co-reactant apart. It's that of one of the better-held molecules, so a weaker one may go sooner, and the last ones later. A method that has no value for it is given r²SCAN+rVV10's in the fates. Those and the uptakes are a freshly dosed layer's, before any co-reactant. A star marks what is bound to the surface, and ·H a molecule or ligand that has taken up a hydrogen.", "rates": {"about": "Rates are by transition-state theory, from each named method's energies on r²SCAN+rVV10's structures, with a value for each temperature. The spread is the range of the methods' logarithms. rev-vdW-DF2 and optB88-vdW are close kin, so their agreement shows little. Gases are ideal, with their translation, rigid rotation, symmetry number and spin. Calculated vibrations are r²SCAN+rVV10's harmonic ones, of the whole molecule and of the surface's light atoms that it engages. A small imaginary one counts as real, and any under 50 cm⁻¹ is raised to that. Estimated vibrations come from a rule of ours, which turns a gas's rigid motions into soft vibrations and is fitted to calculated ones, so their prefactors are only typical ones. On 919 calculated states, most of them outside that fit, it misses the free energy's thermal part by 12% on average (about 13-fold in a rate at 280 °C), and by far more with bulky ligands, so it's shifted to match a like calculated state where there is one. For a bulky precursor that is bonded or reacting on an insulator's layer, that shift instead comes from fits of ours to how tightly its structure is held, made on about 4,000 calculated states. With each face left out in turn, they miss those states' thermal part by 5% on average (about threefold in a rate at 250 °C). They're less sure in the most crowded states, and at a top that is no saddle. On a conductor's layer the same fits are used, and are less sure, since they were made on insulators. They're corrected there by half of their mean miss on the clean face, for that precursor or else for others. Every site is taken to cover 0.2 nm², to match the calculated one, to ignore its neighbours and to trap each molecule that strikes it while it's empty. Desorption follows from that by detailed balance. “At once” marks a constant over kT/h, about 10¹³ s⁻¹, where this theory fails and no spread is given. A reaction's rate is how fast an unreacted site is converted for good, if that were its only reaction. A product can fall back until its by-product leaves, or until a further step uses it up, which is assumed to take a second. Only the time that a site spends unreacted is counted, so a rate can exceed that step's. A layer's group that leaves as a molecule counts as lost only once it's in the gas. An H atom that splits off an arriving molecule on a metal is assumed not to return. The rate includes the wait for a molecule, so it can't exceed the collisions, and methods that all reach that limit may still differ on the barrier. Tunnelling, other conformers and a weakly bound molecule's free gliding are left out, so the spread isn't the whole error. These are single steps on an ideal face, and not rates of growth.", "celsius": [150, 250, 350], "pressures_Pa": {"precursor": 10, "inhibitor": 100, "co-reactant": 100}}, "surfaces": {"Ru(0001)": {"is": "bare Ru(0001)", "work_function_eV": {"r²SCAN+rVV10": 5.15}}, "HfO₂": {"is": "amorphous HfO₂ with 6.7 OH per nm²", "note": "This is one patch of 1.2 nm² of one glass, whose sites differ from each other and from other patches'.", "slab's_band_edges_from_the_vacuum_eV": {"r²SCAN+rVV10": {"highest_filled": -5.69, "lowest_empty": -1.4}, "HSE06-D3(BJ)": {"highest_filled": -6.39, "lowest_empty": -1.07}}}}, "precursor_on_the_clean_surfaces": {"Ru(0001)": {"cell": "1.01 nm², 64 atoms before the gas, 3×3 k-points and 540 eV", "doubts": ["Some of these results are doubtful; see the notes after them."], "whole_molecule": {"held_by": "2 bonds between its Hf and the face's Ru, 4 bonds between its C and the face's Ru, 1 bond between its H and the face's Ru and 1 bond between its O and the face's Ru", "shortest_distances_Å": {"its Hf to the face's Ru": 2.86, "its C to the face's Ru": 2.14, "its H to the face's Ru": 1.84}, "its_most_stretched_bond": "Hf–C, by 27%", "bader_charge_of_the_bound_molecule_e": -0.1, "binding_energy_eV": {"r²SCAN+rVV10": -2.46, "rev-vdW-DF2": -1.85, "optB88-vdW": -1.74, "spread": "0.72 eV (29%)"}, "vibrations": "calculated", "desorption": {"log10_prefactor_per_second_at_250_C": 21.5, "log10_rate_constant_per_second": {"r²SCAN+rVV10": [-8.8, -3.0, 1.0], "rev-vdW-DF2": [-1.5, 2.9, 5.9], "optB88-vdW": [-0.1, 4.0, 6.8], "spread": [8.7, 7.0, 5.8]}}}, "fastest_reaction_by_r²SCAN+rVV10_at_250_C": {"equation": "Hf(MeCp)₂Me(OMe) → C₁₄H₁₉HfO* + H*, by C–H scission", "doubts": ["Some of these results are doubtful; see the notes after them."], "sort": "scission of one of its C–H bonds", "lengths_at_its_top_Å": {"C–H, parting": 1.51}, "bader_charge_of_the_gas's_atoms_at_its_end_e": -0.52, "reaction_energy_eV": {"r²SCAN+rVV10": -3.2, "rev-vdW-DF2": -2.58, "optB88-vdW": -2.44, "spread": "0.76 eV (24%)"}, "vibrations": "calculated", "log10_prefactor_per_second_at_250_C": 13.2, "notes_on_the_results": {"doubts": ["On its path the molecule comes near its periodic image, so the values include that contact."]}}, "other_reactions": [{"equation": "Hf(MeCp)₂Me(OMe) → Hf(MeCp)₂(OMe)* + Me*", "no_result": "DFT followed it, but its top, its product or its rate was unsound, so its values are left out. As calculated it wasn't clearly faster than those that are given, though it might be."}], "notes_on_the_results": {"doubts": ["The bound molecule comes within 2.8 Å of its periodic image, so its energy includes that contact.", "The bound molecule has a bond far longer than in the gas (Hf–C, by 27%), so it's only loosely called whole."]}}}, "inhibitor_on_the_clean_surfaces": {"Ru(0001)": {"cell": "1.01 nm², 64 atoms before the gas, 3×3 k-points and 540 eV", "whole_molecule": {"held_by": "2 bonds between its C and the face's Ru, 2 bonds between its O and the face's Ru and 1 bond between its H and the face's Ru", "shortest_distances_Å": {"its C to the face's Ru": 2.16, "its O to the face's Ru": 2.12, "its H to the face's Ru": 1.82}, "its_most_stretched_bond": "C–O, by 12%", "bader_charge_of_the_bound_molecule_e": -0.56, "binding_energy_eV": {"r²SCAN+rVV10": -1.67, "rev-vdW-DF2": -1.35, "optB88-vdW": -1.28, "spread": "0.39 eV (23%)"}, "vibrations": "calculated", "desorption": {"log10_prefactor_per_second_at_250_C": 18.3, "log10_rate_constant_per_second": {"r²SCAN+rVV10": [-1.5, 4.8], "rev-vdW-DF2": [2.2, 5.3, 7.4], "optB88-vdW": [3.1, 6.0, 8.0]}}}, "fastest_reaction_by_r²SCAN+rVV10_at_250_C": {"equation": "butanal → C₄H₇O* + H*, by C–H scission", "doubts": ["Some of these results are doubtful; see the notes after them."], "sort": "scission of one of its C–H bonds", "lengths_at_its_top_Å": {"C–H, parting": 1.49}, "bader_charge_of_the_gas's_atoms_at_its_end_e": -0.89, "barrier_eV": {"r²SCAN+rVV10": 0.11, "rev-vdW-DF2": 0.15, "optB88-vdW": 0.22, "spread": "0.11 eV (100%)"}, "top_eV": {"r²SCAN+rVV10": -1.56, "rev-vdW-DF2": -1.21, "optB88-vdW": -1.06, "spread": "0.50 eV (32%)"}, "reaction_energy_eV": {"r²SCAN+rVV10": -2.26, "rev-vdW-DF2": -1.88, "optB88-vdW": -1.74, "spread": "0.52 eV (23%)"}, "vibrations": "calculated", "log10_prefactor_per_second_at_250_C": 13.0, "notes_on_the_results": {"doubts": ["Its reaction energy is that of a lower form of the product, to which no way was calculated."]}}, "log10_rate_of_the_fastest_reaction_per_site_per_second": {"r²SCAN+rVV10": [5.5, 5.4, 5.4], "rev-vdW-DF2": [5.5, 5.4, 5.4], "optB88-vdW": [5.5, 5.4, 5.4], "spread": [0.0, 0.0, 0.0]}}, "HfO₂": {"cell": "1.19 nm², 105 atoms before the gas, 1×1 k-points and 540 eV", "whole_molecule": {"held_by": "1 bond between its O and the face's Hf", "shortest_distances_Å": {"its O to the face's Hf": 2.38}, "bader_charge_of_the_bound_molecule_e": 0.0, "binding_energy_eV": {"r²SCAN+rVV10": -1.22, "rev-vdW-DF2": -1.01, "optB88-vdW": -1.24, "HSE06-D3(BJ)": -1.23, "ωB97M-V": -1.28, "spread": "0.27 eV (22%)"}, "vibrations": "calculated", "desorption": {"log10_prefactor_per_second_at_250_C": 17.8, "log10_rate_constant_per_second": {"r²SCAN+rVV10": [4.5, 7.1, 8.8], "rev-vdW-DF2": [7.0, 9.1, 10.5], "optB88-vdW": [4.4, 7.0, 8.7], "HSE06-D3(BJ)": [4.5, 7.0, 8.7], "ωB97M-V": [3.9, 6.5, 8.3], "spread": [3.1, 2.6, 2.2]}}}, "fastest_reaction_by_r²SCAN+rVV10_at_250_C": {"equation": "butanal → C₄H₇O* + H*, as an enolate", "doubts": ["Some of these results are doubtful; see the notes after them."], "sort": "loss of a proton from the carbon next to its C=O", "lengths_at_its_top_Å": {"C–H, parting": 1.37, "H–O, forming": 1.28, "O–Hf, forming": 2.19}, "bader_charge_of_the_gas's_atoms_at_its_end_e": -0.1, "barrier_eV": {"r²SCAN+rVV10": 0.86, "rev-vdW-DF2": 0.85, "optB88-vdW": 0.95, "HSE06-D3(BJ)": 0.96, "ωB97M-V": 1.2, "spread": "0.35 eV (41%)"}, "top_eV": {"r²SCAN+rVV10": -0.36, "rev-vdW-DF2": -0.16, "optB88-vdW": -0.28, "HSE06-D3(BJ)": -0.27, "ωB97M-V": -0.08, "spread": "0.28 eV (78%)"}, "reaction_energy_eV": {"r²SCAN+rVV10": -0.99, "rev-vdW-DF2": -0.76, "optB88-vdW": -0.91, "HSE06-D3(BJ)": -1.02, "ωB97M-V": -0.86, "spread": "0.26 eV (26%)"}, "vibrations": "calculated", "log10_prefactor_per_second_at_250_C": 12.6, "notes_on_the_results": {"doubts": ["By r²SCAN+rVV10 at 250 °C its product mostly falls back, so its rate rests on the assumed further step, and would be higher if that is quicker.", "Its reaction energy is that of a lower form of the product, to which no way was calculated."]}}, "log10_rate_of_the_fastest_reaction_per_site_per_second": {"r²SCAN+rVV10": [-5.0], "rev-vdW-DF2": [-4.0, -5.7, -6.8], "optB88-vdW": [-3.4, -4.3, -5.6], "HSE06-D3(BJ)": [-2.0, -3.2, -4.7], "ωB97M-V": [-4.2, -4.6, -5.8]}, "other_reactions": [{"equation": "butanal → butanal*, bound by its C and its O", "r²SCAN+rVV10": {"top_eV": -0.85, "reaction_energy_eV": -0.92}, "notes_on_the_results": {"doubts": ["At 250 °C its product mostly falls back."]}}, {"equation": "O–H* + butanal → O–(butanal·H)*", "r²SCAN+rVV10": {"reaction_energy_eV": -0.75}, "notes_on_the_results": {"doubts": ["At 250 °C its product mostly falls back.", "A neighbouring proton served, and at the path's end its group hasn't got the reacting group's own in return."]}}]}}, "inhibitor_layers": {"Ru(0001)": {"form": "a layer of C₄H₇O from butanal, held by C–Ru and O–Ru bonds (butanal → C₄H₇O* + ½ H₂)", "molecules_in_the_cell": 6, "molecules_per_nm2": 3.8, "height_Å": 4.8, "bonds_to_the_face": {"C–Ru": {"for_each_molecule": 3.0, "mean_Å": 2.32}, "O–Ru": {"for_each_molecule": 1.5, "mean_Å": 2.18}}, "share_of_the_face_hidden_from_above": 0.96, "widest_opening_from_above_Å": 0.7, "widest_opening_with_one_missing_Å": 2.8, "energy_of_adding_the_first_eV": {"r²SCAN+rVV10": -1.62, "rev-vdW-DF2": -1.35, "optB88-vdW": -1.27, "spread": "0.35 eV (22%)"}, "loss_by_H₂O": {"equation": "C₄H₇O* + H₂O → butanal + OH*", "doubts": ["Some of these results are doubtful; see the notes after them."], "top_eV": {"rev-vdW-DF2": 0.17, "optB88-vdW": 0.21}, "reaction_energy_with_the_by_product_in_the_gas_eV": {"rev-vdW-DF2": 0.55, "optB88-vdW": 0.58}, "vibrations": "calculated", "log10_rate_per_molecule_per_second": {"optB88-vdW": [-0.5]}, "notes_on_the_results": {"doubts": ["This is of H₂O's binding. The face has rearranged under the bound molecule, in that 1 of its Ru–O bonds parted. The binding includes that, and no barrier to it was searched for.", "The layer is crowded, in that its weakest molecule gains 0.3 eV less than a lone one in r²SCAN+rVV10. Any one molecule's loss can relieve that, so a fast loss may only thin the layer."]}}}, "HfO₂": {"no_layer": "No layer was built, since by r²SCAN+rVV10 the whole molecule leaves within a second even at 100 °C, and no reaction that was found would leave a lasting product within an hour at 1 kPa and up to 400 °C."}}, "precursor_on_a_full_layer": {"Ru(0001)": {"cell": "1.57 nm², with 172 atoms in the slab and its layer, 2×2 k-points and a cutoff of 540 eV", "whole_molecule": {"held_by": "no bond or hydrogen bond, going by distances", "shortest_distances_Å": {"its H to an inhibitor's O": 2.27}, "bader_charge_of_the_bound_molecule_e": 0.0, "binding_energy_eV": {"r²SCAN+rVV10": -0.84, "rev-vdW-DF2": -0.71, "optB88-vdW": -1.02, "spread": "0.31 eV (37%)"}, "vibrations": "estimated", "desorption": {"log10_prefactor_per_second_at_250_C": 18.8, "log10_rate_constant_per_second": {"r²SCAN+rVV10": [10.0, 11.7, 12.8], "rev-vdW-DF2": [11.6, 13.0, "at once"], "optB88-vdW": [7.9, 10.0, 11.4], "spread": [3.7, 3.0, null]}}}, "fastest_reaction_by_r²SCAN+rVV10_at_250_C": {"equation": "Hf(MeCp)₂Me(OMe) → C₁₄H₁₉HfO* + H*, by C–H scission", "doubts": ["Some of these results are doubtful; see the notes after them."], "sort": "scission of one of its C–H bonds", "lengths_at_its_top_Å": {"C–H, parting": 1.84}, "barrier_eV": {"r²SCAN+rVV10": 1.65, "rev-vdW-DF2": 1.76, "optB88-vdW": 1.8, "spread": "0.15 eV (9%)"}, "top_eV": {"r²SCAN+rVV10": 0.8, "rev-vdW-DF2": 1.05, "optB88-vdW": 0.78, "spread": "0.27 eV (34%)"}, "reaction_energy_eV": {"r²SCAN+rVV10": 0.5, "rev-vdW-DF2": 0.75, "optB88-vdW": 0.4, "spread": "0.35 eV (70%)"}, "vibrations": "estimated", "log10_prefactor_per_second_at_250_C": 10.6, "notes_on_the_results": {"doubts": ["By r²SCAN+rVV10 at 250 °C its H could return within a second, so its rate holds only if that H is carried off.", "Its product has a HfC₁₄H₁₉O with no bond to the face or the layer. Whether that would stay wasn't calculated.", "The search moved inhibitors by up to 2.2 Å across the face, and the energies include that. No barrier to those moves was calculated, so the layer may block more than this shows."]}}, "log10_rate_of_the_fastest_reaction_per_site_per_second": {"r²SCAN+rVV10": [-12.8, -11.2, -10.1], "rev-vdW-DF2": [-15.8, -13.6, -12.1], "optB88-vdW": [-11.7, -10.4, -9.5], "spread": [4.1, 3.2, 2.6]}, "other_reactions": [{"equation": "Hf(MeCp)₂Me(OMe) → Hf(MeCp)₂(OMe)* + Me*", "doubts": ["Some of these results are doubtful; see the notes after them."], "r²SCAN+rVV10": {"top_eV": 0.78, "reaction_energy_eV": 0.01}, "notes_on_the_results": {"doubts": ["At 250 °C its product mostly falls back.", "Its product has a HfC₁₃H₁₇O with no bond to the face or the layer. Whether that would stay wasn't calculated."]}}, {"equation": "[C₄H₇O]* + Hf(MeCp)₂Me(OMe) → Me* + [C₄H₇O]Hf(MeCp)₂(OMe)*, where the inhibitor's group is in square brackets", "doubts": ["Some of these results are doubtful; see the notes after them."], "r²SCAN+rVV10": {"top_eV": 0.72, "reaction_energy_eV": -0.81}, "notes_on_the_results": {"doubts": ["Its saddle wasn't followed down to the reactants and the products.", "Its product is a neutral HfC₁₇H₂₄O₂ with no bond to the face or the layer, which could desorb. That wasn't calculated, so its rate isn't that of anything's staying, and leaves out any escape before that product falls back."]}}]}}, "precursor_on_a_layer_with_one_molecule_missing": {"Ru(0001)": {"cell": "1.57 nm², with 160 atoms in the slab and its layer, 2×2 k-points and a cutoff of 540 eV", "not_searched": ["The products of scission of its Hf–Me bond didn't keep their bonds as DFT relaxed them."], "whole_molecule": {"held_by": "no bond or hydrogen bond, going by distances", "shortest_distances_Å": {"its C to the face's Ru": 2.64}, "height_of_its_Hf_above_the_undisturbed_layer's_highest_heavy_atom_Å": 0.5, "bader_charge_of_the_bound_molecule_e": 0.11, "binding_energy_eV": {"r²SCAN+rVV10": -1.19, "rev-vdW-DF2": -0.92, "optB88-vdW": -1.27, "spread": "0.35 eV (29%)"}, "vibrations": "estimated", "desorption": {"log10_prefactor_per_second_at_250_C": 18.8, "log10_rate_constant_per_second": {"r²SCAN+rVV10": [5.9, 8.4, 10.0], "rev-vdW-DF2": [9.1, 11.0, 12.2], "optB88-vdW": [5.0, 7.6, 9.4], "spread": [4.1, 3.4, 2.8]}}}, "fastest_reaction_by_r²SCAN+rVV10_at_250_C": {"equation": "[C₄H₇O]* + Hf(MeCp)₂Me(OMe) → Me* + [C₄H₇O]Hf(MeCp)₂(OMe)*, where the inhibitor's group is in square brackets", "doubts": ["Some of these results are doubtful; see the notes after them."], "sort": "an attack at the O that anchors the inhibitor, with a ligand going to the face's Ru", "lengths_at_its_top_Å": {"Hf–C, parting": 2.57, "Hf–O, forming": 3.06}, "barrier_eV": {"r²SCAN+rVV10": 0.87, "rev-vdW-DF2": 0.85, "optB88-vdW": 0.79, "spread": "0.08 eV (9%)"}, "top_eV": {"r²SCAN+rVV10": -0.32, "rev-vdW-DF2": -0.07, "optB88-vdW": -0.48, "spread": "0.41 eV (128%)"}, "reaction_energy_eV": {"r²SCAN+rVV10": -1.63, "rev-vdW-DF2": -1.33, "optB88-vdW": -1.68, "spread": "0.35 eV (21%)"}, "vibrations": "estimated", "log10_prefactor_per_second_at_250_C": 10.2, "notes_on_the_results": {"doubts": ["Its saddle wasn't followed down to the reactants and the products."]}}, "log10_rate_of_the_fastest_reaction_per_site_per_second": {"r²SCAN+rVV10": [-1.2, -2.0, -3.2], "rev-vdW-DF2": [-4.1, -4.5, -5.2], "optB88-vdW": [0.7, -0.9, -2.9], "spread": [4.8, 3.6]}, "other_reactions": [{"equation": "Hf(MeCp)₂Me(OMe) → C₁₄H₁₉HfO* + H*, by C–H scission", "r²SCAN+rVV10": {"top_eV": -0.06, "reaction_energy_eV": -0.63}}]}}, "comparison": {"about": "These are calculated steps on ideal slabs, and no forecast of whether or where a film grows, even where the methods agree. A rule that we built on such steps called 22 of 50 published cases of selective deposition rightly (44%), where always saying “no selectivity” gets 25. What follows comes from the same states as the rates above. The precursor's uptake is how often an empty site gains it for at least a second. Where the bound molecule stays that long, every collision is assumed to count, less any that a calculated saddle before that state turns back. Otherwise it's the collisions times the chance of its likeliest reaction that leaves its central atom there. It has a range where a product can fall back or carry that atom off, or where the whole molecule, if it ignored its neighbours, would fill most sites but leaves within a second, as the further step that uses that state up takes a second or no time. Where r²SCAN+rVV10 has a by-product leave within that second, its calculated exit is the further step, and gives no range. By our own criterion the inhibitor stays where a lone molecule takes the layer's form within 100 s at 100 Pa, and then can't return to the gas within a second. A form that loses an H to a metal, or an acidic one to a bare metallic nitride's N or a metal's adsorbed O (whose hop to the metal is assumed), stays instead unless it's over 0.2 eV uphill in free energy, with that H adsorbed or gone as H₂ at 0.1 Pa, and always where we lack the H's energy. The layer is then taken to be complete, unless heat removes one of its molecules, or takes one over the top of a scission on a metal (other than a β hydrogen's), within a second, which may only thin it, and the precursor then has no rate. Nor has it where a form that wouldn't last crosses such a top, or loses one of two fragments other than H, sooner than it returns to the gas. Otherwise, where no form stays the surface is taken to be clean, though a few molecules may still break there, and where only another form does, whose layer wasn't calculated, the precursor has no rate. A layer is full by our own cut-off on what a further molecule gains, and a missing molecule's site is as it was before the inhibitor came. Further bonds, cross-links and reactions of a molecule's leftover ligands are left out, and only a few sorts of loss were searched. A form that has given off a by-product is assumed not to return, though on a hydroxylated oxide it might, by taking a neighbouring OH's proton.", "the_inhibitor's_fate": {"Ru(0001)": {"note": "These leave out its decomposition, which has no calculated rate.", "r²SCAN+rVV10": ["stays unless it decomposes", "stays unless it decomposes", "stays unless it decomposes"], "rev-vdW-DF2": ["stays unless it decomposes", "stays unless it decomposes", "stays unless it decomposes"], "optB88-vdW": ["stays unless it decomposes", "stays unless it decomposes", "stays unless it decomposes"]}, "HfO₂": {"r²SCAN+rVV10": ["doesn't stay", "doesn't stay", "doesn't stay"], "rev-vdW-DF2": ["doesn't stay", "doesn't stay", "doesn't stay"], "optB88-vdW": ["doesn't stay", "doesn't stay", "doesn't stay"], "HSE06-D3(BJ)": ["doesn't stay", "doesn't stay", "doesn't stay"], "ωB97M-V": ["doesn't stay", "doesn't stay", "doesn't stay"]}}, "log10_of_the_precursor's_uptake_on_Ru(0001)_over_that_on_HfO₂": {"without the inhibitor": {"r²SCAN+rVV10": ["0.0 to 1.3", 2.6, 3.3], "rev-vdW-DF2": [3.9, 4.4, 4.9], "optB88-vdW": ["0.0 to 1.1", "0.0 to 2.1", 2.8], "spread": [3.9, 4.4, 2.1]}}, "at_250_C": {"without the inhibitor": "By r²SCAN+rVV10, on Ru(0001) the precursor binds by 2.5 eV and stays, and is assumed to be taken up at every collision, which is an upper limit, as any barrier on its way in is left out. On Ru(0001) its bound state already has a bond far longer than in the gas, and so is partly reacted. On HfO₂ the precursor is taken up by reacting (O–H* + Hf(MeCp)₂Me(OMe) → O–Hf(MeCp)₂Me* + MeOH), at about 10^1 s⁻¹. On HfO₂ that reaction may have an easier way than the one that is given, so the rate may be too low. Its calculated uptake is at least tenfold faster on Ru(0001) by r²SCAN+rVV10 and rev-vdW-DF2, but left undecided between the two by optB88-vdW. It's over 1 s⁻¹ on both by r²SCAN+rVV10 and optB88-vdW."}}}